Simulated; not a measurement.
{"subject": "A step of wet etching: the Si–N bond of Si(NH₂)₂(OH)–NHSiH₃, attacked in water by HF, with 6 further water molecules", "context": "The cluster is a free molecule that stands for one site of silicon nitride, with no lattice to hold it. The etchant is met in dilute HF. Clusters and etchants are crossed systematically, so this needn't be a workable etch, and one step's rate isn't a film's etch rate.", "cluster_smiles": "N[Si:1](N)(O)[NH:2][SiH3]", "etchant_smiles": "[FH:3]", "numbered_atoms": "1 is the centre, 2 leaves it, and 3 or an atom like it attacks. Protons on N, O, S and halogens are free to move, so the names are of the starting forms.", "total_charge": 0, "method": {"search": "A learned potential (OrbMol-v2), with a correction for the solvent that we fitted to DFT, searched at random for the complexes, intermediates and saddles, with protons passing directly or by way of the other molecules. It kept only paths on which the named etchant breaks the named bond, though a water may bind the centre too, and which leave the cluster's other bonds whole. So an attack by another of the molecules, on another bond or on a capping group may be faster. Most of that search ran on a quicker network that we taught to copy the potential, which then refined the lowest. All structures are closed shells, so no path by way of radicals, or of the solid's own electrons and holes, was searched.", "structures_and_vibrations": "B3LYP-D4 in PySCF, in a C-PCM continuum of water with SMD's radii (but at least 2 Å for metals), then converged the lowest candidates, followed each saddle downhill to both its ends by relaxations in short steps, and gave the vibrations, by differences of its forces. Its basis is def2-SVP on H to F, and def2-TZVP on heavier atoms without the main groups' f functions, with diffuse functions on N, chalcogens and halogens. Every structure, vibration and energy here is from DFT or beyond. ", "energies": "Final energies are single points by PySCF, in the def2-TZVPD basis with density fitting, in SMD's continuum of water at 25 °C, with SMD18's radii for Br and I and at least 2 Å for each metal. Elements past Kr have def2's scalar-relativistic core potentials, and there is no other relativity, no spin–orbit coupling and no counterpoise correction. The second continuum is C-PCM, with 1.2 times the van der Waals radii (1.32 Å for H, and at least 2.4 Å for metals) and no surface tensions. The values in a vacuum are on the same structures. There most ions with two or more negative charges don't bind their last electrons, which only the basis holds in. CCSD(T) is a composite estimate of its basis limit in a vacuum, with ωB97M-V's solvation energy added: Hartree–Fock in quadruple zeta, MP2's correlation extrapolated from triple and quadruple zeta (both by PySCF), and Psi4's DLPNO-CCSD(T) less its local MP2 in triple zeta, with its normal cut-offs, but for a tight one on pairs and looser ones on triples. The bases are jun-cc-pV(n+d)Z for H, B to F and Al to Cl, cc-pwCVnZ for the d block, and aug-cc-pwCVnZ less its highest diffuse shell for the heavier p block, with core potentials from Cu on. The d block's outer cores and the heavier p block's d shells are correlated, and other cores are frozen. On 14 small reactions of ours, the local approximation was 0.014 eV (0.6% of their mean size) from canonical CCSD(T) on average, and at most 0.04 eV (3%), and bound every complex a little too weakly.", "charges_and_bond_orders": "Charges, Wiberg's bond orders (both in intrinsic atomic orbitals) and frontier levels are ωB97M-V's in SMD. Atoms are numbered by their lines in that point's own structure, and angles are in degrees.", "free_energies": "A free energy adds to each method's energy the zero-point and thermal terms of a rigid rotor and harmonic oscillator, with Grimme's free-rotor entropy for soft modes, at 1 mol/L. Each state is the lowest arrangement that was found for it, with no symmetry number or entropy of conformers, so values are for one bond. Changes of conformer and of hydrogen bonds, the moves of protons away from an intermediate's centre or within the reactants' and products' complexes, and a metal's uptake of water are all taken to be fast.", "barriers_and_rates": "The barrier is the largest rise in free energy along the path, from the separate reactants, their complex, or any intermediate that is reached before that rise's top. B3LYP-D4, with estimated thermal terms, judges which minima off the path are so reached. But where such a minimum seemed deep enough to raise the barrier, and its way in lay within about 30 kJ/mol of that top, ωB97M-V at 25 °C settles it for all methods. Every method's barrier is along the path that is lowest by ωB97M-V, which needn't be its own lowest. Rates are Eyring's, with no tunnelling or recrossing. The continuum is that of pure water at 25 °C at every temperature, which is a rough stand-in for a hot or concentrated bath, and its own entropy is counted in the energy. Bringing molecules together costs a gas's entropy here, so a barrier from the separate reactants probably grows too fast with temperature, by roughly 15 kJ/mol in 100 K, and these rates give no reliable activation energy."}, "known_errors": "These calculations missed their check against measurements, in every method. On 31 measured rates of molecules in water, ωB97M-V's barriers are 13 kJ/mol (17%) off on average, which is over a hundredfold in rate. It orders 49 of 53 clearly different pairs of molecules' rates rightly, but its differences are about as far off as the measured ones are large. Against 19 etch rates of Si, Ge and their compounds, each taken as one site's barrier, it's 27 kJ/mol (30%) off, and orders only 16 of 21 clear pairs rightly, so it doesn't predict selectivities. Its 22 activation energies are 30 kJ/mol (51%) too low on average. No molecule tested an oxidation, fluoride's attack on Si, or any bond of Si or Ge but Si–O, and nothing tested HfO₂, ZrO₂, a low-k film or any III–V compound but AlN. For Si–N bonds, ωB97M-V's barriers are 38 kJ/mol (40%) too low on average against six etch rates of silicon nitride, and they wrongly make it faster than silica in dilute HF. In our own tests, three new searches in place of the one, with an earlier and less thorough way of following them up, moved 102 barriers by 4 kJ/mol (6%) on average, 13 of them by over 10, and by at most 26. Converging and vibrating the structures again in a triple-zeta basis on every atom moved 21 smaller cases' barriers by 1.2 kJ/mol (1.4%) on average, and by at most 4. The forces leave out the grid's response. Adding it, on a finer grid, moved 34 structures' free energies by 0.3 kJ/mol on average (0.4% of a typical barrier), and by at most 3.", "separate_reactants": {"about": "The zero of every level is the cluster alone at 1 mol/L, and the etchant together with its waters at 1 mol/L, each in the continuum.", "cluster": {"centre": "Si2", "centre's_charge": 1.8, "centre's_neighbours": [{"atoms": "Si2–N5", "group": "NH(Si), which leaves", "length_ang": 1.723, "bond_order": 0.75, "charge": -1.21, "hydrogen_bonds_accepted": 0}, {"atoms": "Si2–N1", "group": "NH₂", "length_ang": 1.705, "bond_order": 0.84, "charge": -1.05, "hydrogen_bonds_accepted": 0, "angle_from_the_leaving_atom": 107}, {"atoms": "Si2–N3", "group": "NH₂", "length_ang": 1.713, "bond_order": 0.81, "charge": -1.06, "hydrogen_bonds_accepted": 0, "angle_from_the_leaving_atom": 121}, {"atoms": "Si2–O4", "group": "OH", "length_ang": 1.667, "bond_order": 0.7, "charge": -0.92, "hydrogen_bonds_accepted": 0, "angle_from_the_leaving_atom": 100}], "highest_filled_eV": -9.376, "lowest_empty_eV": 0.776}, "etchant_with_its_waters": {"molecules": "HF + 6 H₂O", "highest_filled_eV": -11.589}}, "mechanism": "associative: the centre takes a new group, and the bond breaks afterwards", "lowest_path_found": [{"point": "the reactants' complex", "molecules": "Si₂H₁₀N₃O⁺ + F⁻ + 6 H₂O", "free_energy_at_25_C_kJ_per_mol": {"ωB97M-V": -9.0, "PBE0-D3(BJ)": -12.2, "r²SCAN-D4": -15.3, "LC-ωPBE-D3(BJ)": -6.9, "ωB97M-V in C-PCM": -1.4}, "energy_without_thermal_terms_by_ωB97M-V_kJ_per_mol": -84.8, "centre": "Si2", "centre's_charge": 1.82, "centre's_neighbours": [{"atoms": "Si2–N5", "group": "NH(Si), which leaves", "length_ang": 1.693, "bond_order": 0.83, "charge": -1.21, "hydrogen_bonds_accepted": 0}, {"atoms": "Si2–N1", "group": "NH₂", "length_ang": 1.686, "bond_order": 0.88, "charge": -1.04, "hydrogen_bonds_accepted": 0, "angle_from_the_leaving_atom": 112}, {"atoms": "Si2–N3", "group": "NH₃", "length_ang": 1.836, "bond_order": 0.54, "charge": -0.81, "hydrogen_bonds_accepted": 0, "angle_from_the_leaving_atom": 109}, {"atoms": "Si2–O4", "group": "OH", "length_ang": 1.628, "bond_order": 0.78, "charge": -0.91, "hydrogen_bonds_accepted": 1, "angle_from_the_leaving_atom": 112}]}, {"point": "saddle 1", "what": "Between the two ends of its descents, Si2–O10 forms.", "unstable_mode_per_cm": "119i", "that_mode_mostly_changes": ["Si2–O10"], "free_energy_at_25_C_kJ_per_mol": {"ωB97M-V": 10.7, "PBE0-D3(BJ)": 20.7, "r²SCAN-D4": 9.9, "LC-ωPBE-D3(BJ)": 15.8, "ωB97M-V in C-PCM": 21.4}, "energy_without_thermal_terms_by_ωB97M-V_kJ_per_mol": -68.2, "centre": "Si2", "centre's_charge": 1.78, "centre's_neighbours": [{"atoms": "Si2–N5", "group": "NH(Si), which leaves", "length_ang": 1.713, "bond_order": 0.75, "charge": -1.2, "hydrogen_bonds_accepted": 0}, {"atoms": "Si2–N1", "group": "NH₂", "length_ang": 1.695, "bond_order": 0.86, "charge": -1.04, "hydrogen_bonds_accepted": 0, "angle_from_the_leaving_atom": 115}, {"atoms": "Si2–N3", "group": "NH₃", "length_ang": 1.889, "bond_order": 0.5, "charge": -0.78, "hydrogen_bonds_accepted": 0, "angle_from_the_leaving_atom": 99}, {"atoms": "Si2–O4", "group": "OH", "length_ang": 1.631, "bond_order": 0.8, "charge": -0.92, "hydrogen_bonds_accepted": 0, "angle_from_the_leaving_atom": 117}, {"atoms": "Si2–O10", "group": "OH₂", "length_ang": 2.362, "bond_order": 0.19, "charge": -0.76, "hydrogen_bonds_accepted": 0, "angle_from_the_leaving_atom": 85}]}, {"point": "intermediate 1", "what": "an adduct", "molecules": "Si₂H₁₂N₃O₂⁺ + F⁻ + 5 H₂O", "free_energy_at_25_C_kJ_per_mol": {"ωB97M-V": -0.2, "PBE0-D3(BJ)": 0.3, "r²SCAN-D4": -8.6, "LC-ωPBE-D3(BJ)": -1.5, "ωB97M-V in C-PCM": 9.9}, "energy_without_thermal_terms_by_ωB97M-V_kJ_per_mol": -89.4, "centre": "Si2", "centre's_charge": 1.76, "centre's_neighbours": [{"atoms": "Si2–N5", "group": "NH(Si), which leaves", "length_ang": 1.731, "bond_order": 0.76, "charge": -1.19, "hydrogen_bonds_accepted": 0}, {"atoms": "Si2–N1", "group": "NH₂", "length_ang": 1.743, "bond_order": 0.75, "charge": -1.01, "hydrogen_bonds_accepted": 1, "angle_from_the_leaving_atom": 122}, {"atoms": "Si2–N3", "group": "NH₃", "length_ang": 1.956, "bond_order": 0.45, "charge": -0.77, "hydrogen_bonds_accepted": 0, "angle_from_the_leaving_atom": 93}, {"atoms": "Si2–O4", "group": "OH", "length_ang": 1.659, "bond_order": 0.74, "charge": -0.93, "hydrogen_bonds_accepted": 0, "angle_from_the_leaving_atom": 119}, {"atoms": "Si2–O10", "group": "OH₂", "length_ang": 1.898, "bond_order": 0.41, "charge": -0.71, "hydrogen_bonds_accepted": 0, "angle_from_the_leaving_atom": 89}]}, {"point": "saddle 2", "what": "Between the two ends of its descents, H27 moves from O10 to O9.", "unstable_mode_per_cm": "626i", "that_mode_mostly_changes": ["O10–H27", "O9–H27"], "free_energy_at_25_C_kJ_per_mol": {"ωB97M-V": 1.3, "PBE0-D3(BJ)": -1.2, "r²SCAN-D4": -12.1, "LC-ωPBE-D3(BJ)": -0.9, "ωB97M-V in C-PCM": 13.1}, "energy_without_thermal_terms_by_ωB97M-V_kJ_per_mol": -80.8, "centre": "Si2", "centre's_charge": 1.76, "centre's_neighbours": [{"atoms": "Si2–N5", "group": "NH(Si), which leaves", "length_ang": 1.738, "bond_order": 0.75, "charge": -1.18, "hydrogen_bonds_accepted": 0}, {"atoms": "Si2–N1", "group": "NH₂", "length_ang": 1.744, "bond_order": 0.75, "charge": -1.02, "hydrogen_bonds_accepted": 1, "angle_from_the_leaving_atom": 123}, {"atoms": "Si2–N3", "group": "NH₃", "length_ang": 2.009, "bond_order": 0.41, "charge": -0.76, "hydrogen_bonds_accepted": 0, "angle_from_the_leaving_atom": 90}, {"atoms": "Si2–O4", "group": "OH", "length_ang": 1.669, "bond_order": 0.72, "charge": -0.94, "hydrogen_bonds_accepted": 0, "angle_from_the_leaving_atom": 118}, {"atoms": "Si2–O10", "group": "OH", "length_ang": 1.81, "bond_order": 0.49, "charge": -0.78, "hydrogen_bonds_accepted": 1, "angle_from_the_leaving_atom": 91}], "other_changing_bonds": [{"atoms": "O9–H27", "length_ang": 1.202, "bond_order": 0.43}, {"atoms": "O10–H27", "length_ang": 1.215, "bond_order": 0.41}]}, {"point": "intermediate 2", "what": "an adduct", "molecules": "Si₂H₁₁N₃O₂ + HF + 5 H₂O", "free_energy_at_25_C_kJ_per_mol": {"ωB97M-V": -7.0, "PBE0-D3(BJ)": -8.4, "r²SCAN-D4": -17.2, "LC-ωPBE-D3(BJ)": -9.3, "ωB97M-V in C-PCM": 2.9}, "energy_without_thermal_terms_by_ωB97M-V_kJ_per_mol": -81.7, "centre": "Si2", "centre's_charge": 1.76, "centre's_neighbours": [{"atoms": "Si2–N5", "group": "NH(Si), which leaves", "length_ang": 1.738, "bond_order": 0.76, "charge": -1.18, "hydrogen_bonds_accepted": 0}, {"atoms": "Si2–N1", "group": "NH₂", "length_ang": 1.766, "bond_order": 0.7, "charge": -0.99, "hydrogen_bonds_accepted": 1, "angle_from_the_leaving_atom": 123}, {"atoms": "Si2–N3", "group": "NH₃", "length_ang": 2.062, "bond_order": 0.38, "charge": -0.76, "hydrogen_bonds_accepted": 0, "angle_from_the_leaving_atom": 87}, {"atoms": "Si2–O4", "group": "OH", "length_ang": 1.69, "bond_order": 0.68, "charge": -0.89, "hydrogen_bonds_accepted": 1, "angle_from_the_leaving_atom": 119}, {"atoms": "Si2–O10", "group": "OH", "length_ang": 1.733, "bond_order": 0.59, "charge": -0.9, "hydrogen_bonds_accepted": 1, "angle_from_the_leaving_atom": 94}]}, {"point": "saddle 3", "what": "Between the two ends of its descents, H33 moves from O12 to N1.", "unstable_mode_per_cm": "516i", "that_mode_mostly_changes": ["N1–H33", "O12–H33"], "free_energy_at_25_C_kJ_per_mol": {"ωB97M-V": 1.1, "PBE0-D3(BJ)": -3.9, "r²SCAN-D4": -14.0, "LC-ωPBE-D3(BJ)": -4.4, "ωB97M-V in C-PCM": 11.7}, "energy_without_thermal_terms_by_ωB97M-V_kJ_per_mol": -75.4, "centre": "Si2", "centre's_charge": 1.77, "centre's_neighbours": [{"atoms": "Si2–N5", "group": "NH(Si), which leaves", "length_ang": 1.732, "bond_order": 0.78, "charge": -1.18, "hydrogen_bonds_accepted": 0}, {"atoms": "Si2–N1", "group": "NH₂", "length_ang": 1.792, "bond_order": 0.65, "charge": -0.93, "hydrogen_bonds_accepted": 1, "angle_from_the_leaving_atom": 122}, {"atoms": "Si2–N3", "group": "NH₃", "length_ang": 2.055, "bond_order": 0.39, "charge": -0.77, "hydrogen_bonds_accepted": 0, "angle_from_the_leaving_atom": 88}, {"atoms": "Si2–O4", "group": "OH", "length_ang": 1.683, "bond_order": 0.7, "charge": -0.9, "hydrogen_bonds_accepted": 1, "angle_from_the_leaving_atom": 121}, {"atoms": "Si2–O10", "group": "OH", "length_ang": 1.728, "bond_order": 0.6, "charge": -0.9, "hydrogen_bonds_accepted": 1, "angle_from_the_leaving_atom": 94}], "other_changing_bonds": [{"atoms": "N1–H33", "length_ang": 1.413, "bond_order": 0.33}, {"atoms": "O12–H33", "length_ang": 1.133, "bond_order": 0.51}]}, {"point": "intermediate 3", "what": "an adduct", "molecules": "Si₂H₁₂N₃O₂⁺ + F⁻ + 5 H₂O", "free_energy_at_25_C_kJ_per_mol": {"ωB97M-V": -49.2, "PBE0-D3(BJ)": -47.4, "r²SCAN-D4": -56.9, "LC-ωPBE-D3(BJ)": -50.5, "ωB97M-V in C-PCM": -36.6}, "energy_without_thermal_terms_by_ωB97M-V_kJ_per_mol": -137.5, "centre": "Si2", "centre's_charge": 1.78, "centre's_neighbours": [{"atoms": "Si2–N5", "group": "NH(Si), which leaves", "length_ang": 1.733, "bond_order": 0.78, "charge": -1.18, "hydrogen_bonds_accepted": 0}, {"atoms": "Si2–N1", "group": "NH₃", "length_ang": 1.993, "bond_order": 0.44, "charge": -0.77, "hydrogen_bonds_accepted": 0, "angle_from_the_leaving_atom": 90}, {"atoms": "Si2–N3", "group": "NH₃", "length_ang": 1.953, "bond_order": 0.45, "charge": -0.76, "hydrogen_bonds_accepted": 0, "angle_from_the_leaving_atom": 92}, {"atoms": "Si2–O4", "group": "OH", "length_ang": 1.661, "bond_order": 0.73, "charge": -0.95, "hydrogen_bonds_accepted": 0, "angle_from_the_leaving_atom": 122}, {"atoms": "Si2–O10", "group": "OH", "length_ang": 1.665, "bond_order": 0.71, "charge": -0.91, "hydrogen_bonds_accepted": 1, "angle_from_the_leaving_atom": 121}]}, {"point": "saddle 4", "what": "Between the two ends of its descents, Si2–F7 forms.", "unstable_mode_per_cm": "110i", "that_mode_mostly_changes": ["Si2–F7"], "free_energy_at_25_C_kJ_per_mol": {"ωB97M-V": -14.4, "PBE0-D3(BJ)": -6.1, "r²SCAN-D4": -18.6, "LC-ωPBE-D3(BJ)": -13.1, "ωB97M-V in C-PCM": 1.0}, "energy_without_thermal_terms_by_ωB97M-V_kJ_per_mol": -102.8, "centre": "Si2", "centre's_charge": 1.8, "centre's_neighbours": [{"atoms": "Si2–N5", "group": "NH(Si), which leaves", "length_ang": 1.731, "bond_order": 0.72, "charge": -1.21, "hydrogen_bonds_accepted": 0}, {"atoms": "Si2–N1", "group": "NH₃", "length_ang": 1.958, "bond_order": 0.44, "charge": -0.75, "hydrogen_bonds_accepted": 0, "angle_from_the_leaving_atom": 98}, {"atoms": "Si2–N3", "group": "NH₃", "length_ang": 1.972, "bond_order": 0.44, "charge": -0.75, "hydrogen_bonds_accepted": 0, "angle_from_the_leaving_atom": 98}, {"atoms": "Si2–O4", "group": "OH", "length_ang": 1.683, "bond_order": 0.69, "charge": -0.89, "hydrogen_bonds_accepted": 1, "angle_from_the_leaving_atom": 104}, {"atoms": "Si2–F7", "group": "F", "length_ang": 2.54, "bond_order": 0.12, "charge": -0.68, "hydrogen_bonds_accepted": 2, "angle_from_the_leaving_atom": 175}, {"atoms": "Si2–O10", "group": "OH", "length_ang": 1.69, "bond_order": 0.68, "charge": -0.94, "hydrogen_bonds_accepted": 0, "angle_from_the_leaving_atom": 103}]}, {"point": "intermediate 4", "what": "an adduct", "molecules": "Si₂H₁₂N₃O₂F + 5 H₂O", "free_energy_at_25_C_kJ_per_mol": {"ωB97M-V": -62.8, "PBE0-D3(BJ)": -54.5, "r²SCAN-D4": -64.7, "LC-ωPBE-D3(BJ)": -63.0, "ωB97M-V in C-PCM": -49.1}, "energy_without_thermal_terms_by_ωB97M-V_kJ_per_mol": -154.9, "centre": "Si2", "centre's_charge": 1.8, "centre's_neighbours": [{"atoms": "Si2–N5", "group": "NH(Si), which leaves", "length_ang": 1.807, "bond_order": 0.62, "charge": -1.17, "hydrogen_bonds_accepted": 1}, {"atoms": "Si2–N1", "group": "NH₃", "length_ang": 1.962, "bond_order": 0.44, "charge": -0.74, "hydrogen_bonds_accepted": 0, "angle_from_the_leaving_atom": 94}, {"atoms": "Si2–N3", "group": "NH₃", "length_ang": 1.992, "bond_order": 0.42, "charge": -0.75, "hydrogen_bonds_accepted": 0, "angle_from_the_leaving_atom": 93}, {"atoms": "Si2–O4", "group": "OH", "length_ang": 1.753, "bond_order": 0.58, "charge": -0.9, "hydrogen_bonds_accepted": 1, "angle_from_the_leaving_atom": 91}, {"atoms": "Si2–F7", "group": "F", "length_ang": 1.74, "bond_order": 0.48, "charge": -0.66, "hydrogen_bonds_accepted": 0, "angle_from_the_leaving_atom": 179}, {"atoms": "Si2–O10", "group": "OH", "length_ang": 1.757, "bond_order": 0.56, "charge": -0.88, "hydrogen_bonds_accepted": 1, "angle_from_the_leaving_atom": 90}]}, {"point": "saddle 5", "what": "Between the two ends of its descents, H19 moves from O8 to N5.", "unstable_mode_per_cm": "840i", "that_mode_mostly_changes": ["O8–H19", "N5–H19"], "free_energy_at_25_C_kJ_per_mol": {"ωB97M-V": -30.5, "PBE0-D3(BJ)": -28.5, "r²SCAN-D4": -43.0, "LC-ωPBE-D3(BJ)": -36.8, "ωB97M-V in C-PCM": -13.5}, "energy_without_thermal_terms_by_ωB97M-V_kJ_per_mol": -111.9, "centre": "Si2", "centre's_charge": 1.8, "centre's_neighbours": [{"atoms": "Si2–N5", "group": "NH₂(Si), which leaves", "length_ang": 1.903, "bond_order": 0.52, "charge": -1.03, "hydrogen_bonds_accepted": 0}, {"atoms": "Si2–N1", "group": "NH₃", "length_ang": 1.964, "bond_order": 0.45, "charge": -0.75, "hydrogen_bonds_accepted": 0, "angle_from_the_leaving_atom": 92}, {"atoms": "Si2–N3", "group": "NH₃", "length_ang": 1.957, "bond_order": 0.45, "charge": -0.75, "hydrogen_bonds_accepted": 0, "angle_from_the_leaving_atom": 94}, {"atoms": "Si2–O4", "group": "OH", "length_ang": 1.729, "bond_order": 0.61, "charge": -0.91, "hydrogen_bonds_accepted": 1, "angle_from_the_leaving_atom": 91}, {"atoms": "Si2–F7", "group": "F", "length_ang": 1.713, "bond_order": 0.5, "charge": -0.65, "hydrogen_bonds_accepted": 0, "angle_from_the_leaving_atom": 177}, {"atoms": "Si2–O10", "group": "OH", "length_ang": 1.752, "bond_order": 0.57, "charge": -0.89, "hydrogen_bonds_accepted": 1, "angle_from_the_leaving_atom": 87}], "other_changing_bonds": [{"atoms": "N5–H19", "length_ang": 1.225, "bond_order": 0.5}, {"atoms": "O8–H19", "length_ang": 1.305, "bond_order": 0.35}], "other_imaginary_modes_counted_as_real_per_cm": ["12i"]}, {"point": "intermediate 5", "what": "an adduct", "molecules": "Si₂H₁₃N₃O₂F⁺ + OH⁻ + 4 H₂O", "free_energy_at_25_C_kJ_per_mol": {"ωB97M-V": -33.1, "PBE0-D3(BJ)": -29.3, "r²SCAN-D4": -42.7, "LC-ωPBE-D3(BJ)": -35.8, "ωB97M-V in C-PCM": -24.6}, "energy_without_thermal_terms_by_ωB97M-V_kJ_per_mol": -116.2, "centre": "Si2", "centre's_charge": 1.8, "centre's_neighbours": [{"atoms": "Si2–N5", "group": "NH₂(Si), which leaves", "length_ang": 1.981, "bond_order": 0.43, "charge": -0.93, "hydrogen_bonds_accepted": 0}, {"atoms": "Si2–N1", "group": "NH₃", "length_ang": 1.965, "bond_order": 0.46, "charge": -0.77, "hydrogen_bonds_accepted": 0, "angle_from_the_leaving_atom": 87}, {"atoms": "Si2–N3", "group": "NH₃", "length_ang": 1.953, "bond_order": 0.46, "charge": -0.76, "hydrogen_bonds_accepted": 0, "angle_from_the_leaving_atom": 174}, {"atoms": "Si2–O4", "group": "OH", "length_ang": 1.721, "bond_order": 0.63, "charge": -0.95, "hydrogen_bonds_accepted": 0, "angle_from_the_leaving_atom": 91}, {"atoms": "Si2–F7", "group": "F", "length_ang": 1.73, "bond_order": 0.47, "charge": -0.64, "hydrogen_bonds_accepted": 0, "angle_from_the_leaving_atom": 88}, {"atoms": "Si2–O10", "group": "OH", "length_ang": 1.696, "bond_order": 0.64, "charge": -0.94, "hydrogen_bonds_accepted": 1, "angle_from_the_leaving_atom": 92}]}, {"point": "saddle 6", "what": "Between the two ends of its descents, H31 moves from O10 to O11.", "unstable_mode_per_cm": "753i", "that_mode_mostly_changes": ["O10–H31", "O11–H31"], "free_energy_at_25_C_kJ_per_mol": {"ωB97M-V": -37.4, "PBE0-D3(BJ)": -30.6, "r²SCAN-D4": -49.8, "LC-ωPBE-D3(BJ)": -40.2, "ωB97M-V in C-PCM": -20.7}, "energy_without_thermal_terms_by_ωB97M-V_kJ_per_mol": -111.7, "note": "By ωB97M-V, with the thermal terms, it lies under a neighbouring minimum, and so is no barrier from that side.", "centre": "Si2", "centre's_charge": 1.79, "centre's_neighbours": [{"atoms": "Si2–N5", "group": "NH₂(Si), which leaves", "length_ang": 1.994, "bond_order": 0.42, "charge": -0.93, "hydrogen_bonds_accepted": 0}, {"atoms": "Si2–N1", "group": "NH₃", "length_ang": 1.995, "bond_order": 0.44, "charge": -0.76, "hydrogen_bonds_accepted": 0, "angle_from_the_leaving_atom": 87}, {"atoms": "Si2–N3", "group": "NH₃", "length_ang": 1.961, "bond_order": 0.45, "charge": -0.76, "hydrogen_bonds_accepted": 0, "angle_from_the_leaving_atom": 172}, {"atoms": "Si2–O4", "group": "OH", "length_ang": 1.727, "bond_order": 0.62, "charge": -0.95, "hydrogen_bonds_accepted": 0, "angle_from_the_leaving_atom": 93}, {"atoms": "Si2–F7", "group": "F", "length_ang": 1.724, "bond_order": 0.47, "charge": -0.64, "hydrogen_bonds_accepted": 0, "angle_from_the_leaving_atom": 87}, {"atoms": "Si2–O10", "group": "O", "length_ang": 1.675, "bond_order": 0.69, "charge": -0.97, "hydrogen_bonds_accepted": 3, "angle_from_the_leaving_atom": 92}], "other_changing_bonds": [{"atoms": "O10–H31", "length_ang": 1.23, "bond_order": 0.41}, {"atoms": "O11–H31", "length_ang": 1.192, "bond_order": 0.45}]}, {"point": "intermediate 6", "what": "an adduct", "molecules": "Si₂H₁₂N₃O₂F + 5 H₂O", "free_energy_at_25_C_kJ_per_mol": {"ωB97M-V": -30.8, "PBE0-D3(BJ)": -24.7, "r²SCAN-D4": -41.1, "LC-ωPBE-D3(BJ)": -33.9, "ωB97M-V in C-PCM": -10.9}, "energy_without_thermal_terms_by_ωB97M-V_kJ_per_mol": -119.2, "centre": "Si2", "centre's_charge": 1.79, "centre's_neighbours": [{"atoms": "Si2–N5", "group": "NH₂(Si), which leaves", "length_ang": 2.047, "bond_order": 0.4, "charge": -0.93, "hydrogen_bonds_accepted": 0}, {"atoms": "Si2–N1", "group": "NH₃", "length_ang": 1.975, "bond_order": 0.44, "charge": -0.75, "hydrogen_bonds_accepted": 0, "angle_from_the_leaving_atom": 87}, {"atoms": "Si2–N3", "group": "NH₃", "length_ang": 1.96, "bond_order": 0.45, "charge": -0.75, "hydrogen_bonds_accepted": 0, "angle_from_the_leaving_atom": 88}, {"atoms": "Si2–O4", "group": "OH", "length_ang": 1.74, "bond_order": 0.59, "charge": -0.9, "hydrogen_bonds_accepted": 1, "angle_from_the_leaving_atom": 172}, {"atoms": "Si2–F7", "group": "F", "length_ang": 1.743, "bond_order": 0.47, "charge": -0.64, "hydrogen_bonds_accepted": 0, "angle_from_the_leaving_atom": 83}, {"atoms": "Si2–O10", "group": "O", "length_ang": 1.645, "bond_order": 0.76, "charge": -1.04, "hydrogen_bonds_accepted": 3, "angle_from_the_leaving_atom": 91}]}, {"point": "saddle 7", "what": "Between the two ends of its descents, Si2–N5 breaks.", "unstable_mode_per_cm": "101i", "that_mode_mostly_changes": ["Si2–N5"], "free_energy_at_25_C_kJ_per_mol": {"ωB97M-V": -27.0, "PBE0-D3(BJ)": -17.7, "r²SCAN-D4": -35.1, "LC-ωPBE-D3(BJ)": -22.7, "ωB97M-V in C-PCM": -11.3}, "energy_without_thermal_terms_by_ωB97M-V_kJ_per_mol": -108.5, "centre": "Si2", "centre's_charge": 1.83, "centre's_neighbours": [{"atoms": "Si2–N5", "group": "NH₂(Si), which leaves", "length_ang": 2.576, "bond_order": 0.16, "charge": -0.99, "hydrogen_bonds_accepted": 0}, {"atoms": "Si2–N1", "group": "NH₃", "length_ang": 1.965, "bond_order": 0.44, "charge": -0.74, "hydrogen_bonds_accepted": 0, "angle_from_the_leaving_atom": 84}, {"atoms": "Si2–N3", "group": "NH₃", "length_ang": 1.943, "bond_order": 0.46, "charge": -0.75, "hydrogen_bonds_accepted": 0, "angle_from_the_leaving_atom": 85}, {"atoms": "Si2–O4", "group": "OH", "length_ang": 1.694, "bond_order": 0.66, "charge": -0.94, "hydrogen_bonds_accepted": 0, "angle_from_the_leaving_atom": 171}, {"atoms": "Si2–F7", "group": "F", "length_ang": 1.684, "bond_order": 0.52, "charge": -0.62, "hydrogen_bonds_accepted": 0, "angle_from_the_leaving_atom": 77}, {"atoms": "Si2–O10", "group": "O", "length_ang": 1.625, "bond_order": 0.83, "charge": -1.04, "hydrogen_bonds_accepted": 3, "angle_from_the_leaving_atom": 82}]}, {"point": "the products' complex", "molecules": "SiH₇N₂O₂F + SiH₅N + 5 H₂O", "free_energy_at_25_C_kJ_per_mol": {"ωB97M-V": -68.5, "PBE0-D3(BJ)": -62.9, "r²SCAN-D4": -70.8, "LC-ωPBE-D3(BJ)": -63.3, "ωB97M-V in C-PCM": -63.2}, "energy_without_thermal_terms_by_ωB97M-V_kJ_per_mol": -149.5, "centre": "Si2", "centre's_charge": 1.86, "centre's_neighbours": [{"atoms": "Si2–N5", "group": "NH₂(Si), which leaves", "length_ang": 4.16, "bond_order": 0, "charge": -1.02, "hydrogen_bonds_accepted": 1}, {"atoms": "Si2–N1", "group": "NH₃", "length_ang": 1.931, "bond_order": 0.45, "charge": -0.78, "hydrogen_bonds_accepted": 0}, {"atoms": "Si2–N3", "group": "NH₂", "length_ang": 1.742, "bond_order": 0.75, "charge": -1.02, "hydrogen_bonds_accepted": 1}, {"atoms": "Si2–O4", "group": "OH", "length_ang": 1.678, "bond_order": 0.7, "charge": -0.92, "hydrogen_bonds_accepted": 0}, {"atoms": "Si2–F7", "group": "F", "length_ang": 1.722, "bond_order": 0.49, "charge": -0.65, "hydrogen_bonds_accepted": 0}, {"atoms": "Si2–O10", "group": "OH", "length_ang": 1.688, "bond_order": 0.66, "charge": -0.88, "hydrogen_bonds_accepted": 1}]}], "another_path": {"mechanism": "associative: the centre takes a new group, and the bond breaks afterwards", "points": ["the reactants' complex", {"point": "saddle 8", "what": "Between the two ends of its descents, Si2–F7 forms.", "unstable_mode_per_cm": "117i", "that_mode_mostly_changes": ["Si2–F7"], "free_energy_at_25_C_kJ_per_mol": {"ωB97M-V": 21.0, "PBE0-D3(BJ)": 23.5, "r²SCAN-D4": 17.9, "LC-ωPBE-D3(BJ)": 22.0, "ωB97M-V in C-PCM": 35.6}, "energy_without_thermal_terms_by_ωB97M-V_kJ_per_mol": -51.2, "centre": "Si2", "centre's_charge": 1.8, "centre's_neighbours": [{"atoms": "Si2–N5", "group": "NH(Si), which leaves", "length_ang": 1.712, "bond_order": 0.79, "charge": -1.17, "hydrogen_bonds_accepted": 1}, {"atoms": "Si2–N1", "group": "NH₂", "length_ang": 1.718, "bond_order": 0.81, "charge": -1.0, "hydrogen_bonds_accepted": 1, "angle_from_the_leaving_atom": 124}, {"atoms": "Si2–N3", "group": "NH₃", "length_ang": 1.839, "bond_order": 0.56, "charge": -0.79, "hydrogen_bonds_accepted": 0, "angle_from_the_leaving_atom": 112}, {"atoms": "Si2–O4", "group": "OH", "length_ang": 1.646, "bond_order": 0.75, "charge": -0.93, "hydrogen_bonds_accepted": 0, "angle_from_the_leaving_atom": 101}, {"atoms": "Si2–F7", "group": "F", "length_ang": 2.459, "bond_order": 0.13, "charge": -0.7, "hydrogen_bonds_accepted": 2, "angle_from_the_leaving_atom": 78}], "other_imaginary_modes_counted_as_real_per_cm": ["26i"]}, {"point": "intermediate 7", "what": "an adduct", "molecules": "Si₂H₁₀N₃OF + 6 H₂O", "free_energy_at_25_C_kJ_per_mol": {"ωB97M-V": -41.0, "PBE0-D3(BJ)": -36.7, "r²SCAN-D4": -43.3, "LC-ωPBE-D3(BJ)": -38.8, "ωB97M-V in C-PCM": -27.3}, "energy_without_thermal_terms_by_ωB97M-V_kJ_per_mol": -121.3, "centre": "Si2", "centre's_charge": 1.81, "centre's_neighbours": [{"atoms": "Si2–N5", "group": "NH(Si), which leaves", "length_ang": 1.751, "bond_order": 0.72, "charge": -1.17, "hydrogen_bonds_accepted": 1}, {"atoms": "Si2–N1", "group": "NH₂", "length_ang": 1.745, "bond_order": 0.75, "charge": -1.01, "hydrogen_bonds_accepted": 1, "angle_from_the_leaving_atom": 123}, {"atoms": "Si2–N3", "group": "NH₃", "length_ang": 1.999, "bond_order": 0.42, "charge": -0.77, "hydrogen_bonds_accepted": 0, "angle_from_the_leaving_atom": 90}, {"atoms": "Si2–O4", "group": "OH", "length_ang": 1.678, "bond_order": 0.69, "charge": -0.87, "hydrogen_bonds_accepted": 2, "angle_from_the_leaving_atom": 119}, {"atoms": "Si2–F7", "group": "F", "length_ang": 1.713, "bond_order": 0.49, "charge": -0.63, "hydrogen_bonds_accepted": 0, "angle_from_the_leaving_atom": 91}]}, {"point": "saddle 9", "what": "Between the two ends of its descents, H35 moves from O12 to N5.", "unstable_mode_per_cm": "818i", "that_mode_mostly_changes": ["O12–H35", "N5–H35"], "free_energy_at_25_C_kJ_per_mol": {"ωB97M-V": 11.0, "PBE0-D3(BJ)": 7.9, "r²SCAN-D4": -4.5, "LC-ωPBE-D3(BJ)": 11.3, "ωB97M-V in C-PCM": 17.7}, "energy_without_thermal_terms_by_ωB97M-V_kJ_per_mol": -64.4, "centre": "Si2", "centre's_charge": 1.81, "centre's_neighbours": [{"atoms": "Si2–N5", "group": "NH₂(Si), which leaves", "length_ang": 1.9, "bond_order": 0.53, "charge": -1.02, "hydrogen_bonds_accepted": 0}, {"atoms": "Si2–N1", "group": "NH₂", "length_ang": 1.706, "bond_order": 0.85, "charge": -1.04, "hydrogen_bonds_accepted": 0, "angle_from_the_leaving_atom": 94}, {"atoms": "Si2–N3", "group": "NH₃", "length_ang": 1.971, "bond_order": 0.44, "charge": -0.76, "hydrogen_bonds_accepted": 0, "angle_from_the_leaving_atom": 174}, {"atoms": "Si2–O4", "group": "OH", "length_ang": 1.66, "bond_order": 0.71, "charge": -0.9, "hydrogen_bonds_accepted": 1, "angle_from_the_leaving_atom": 95}, {"atoms": "Si2–F7", "group": "F", "length_ang": 1.658, "bond_order": 0.55, "charge": -0.6, "hydrogen_bonds_accepted": 1, "angle_from_the_leaving_atom": 89}], "other_changing_bonds": [{"atoms": "N5–H35", "length_ang": 1.219, "bond_order": 0.51}, {"atoms": "O12–H35", "length_ang": 1.314, "bond_order": 0.35}]}, {"point": "intermediate 8", "what": "an adduct", "molecules": "Si₂H₁₁N₃OF⁺ + OH⁻ + 5 H₂O", "free_energy_at_25_C_kJ_per_mol": {"ωB97M-V": 4.2, "PBE0-D3(BJ)": 6.0, "r²SCAN-D4": -9.0, "LC-ωPBE-D3(BJ)": 6.8, "ωB97M-V in C-PCM": 8.6}, "energy_without_thermal_terms_by_ωB97M-V_kJ_per_mol": -81.4, "centre": "Si2", "centre's_charge": 1.82, "centre's_neighbours": [{"atoms": "Si2–N5", "group": "NH₂(Si), which leaves", "length_ang": 1.983, "bond_order": 0.44, "charge": -0.94, "hydrogen_bonds_accepted": 0}, {"atoms": "Si2–N1", "group": "NH₂", "length_ang": 1.705, "bond_order": 0.84, "charge": -1.04, "hydrogen_bonds_accepted": 0, "angle_from_the_leaving_atom": 91}, {"atoms": "Si2–N3", "group": "NH₃", "length_ang": 1.937, "bond_order": 0.47, "charge": -0.77, "hydrogen_bonds_accepted": 0, "angle_from_the_leaving_atom": 174}, {"atoms": "Si2–O4", "group": "OH", "length_ang": 1.634, "bond_order": 0.77, "charge": -0.94, "hydrogen_bonds_accepted": 1, "angle_from_the_leaving_atom": 93}, {"atoms": "Si2–F7", "group": "F", "length_ang": 1.65, "bond_order": 0.56, "charge": -0.61, "hydrogen_bonds_accepted": 0, "angle_from_the_leaving_atom": 86}]}, {"point": "saddle 10", "what": "Between the two ends of its descents, H18 moves from O4 to O12.", "unstable_mode_per_cm": "508i", "that_mode_mostly_changes": ["O12–H18", "O4–H18"], "free_energy_at_25_C_kJ_per_mol": {"ωB97M-V": -0.6, "PBE0-D3(BJ)": 0.8, "r²SCAN-D4": -15.1, "LC-ωPBE-D3(BJ)": 2.2, "ωB97M-V in C-PCM": 5.2}, "energy_without_thermal_terms_by_ωB97M-V_kJ_per_mol": -80.2, "note": "By ωB97M-V, with the thermal terms, it lies under a neighbouring minimum, and so is no barrier from that side.", "centre": "Si2", "centre's_charge": 1.81, "centre's_neighbours": [{"atoms": "Si2–N5", "group": "NH₂(Si), which leaves", "length_ang": 1.998, "bond_order": 0.42, "charge": -0.94, "hydrogen_bonds_accepted": 0}, {"atoms": "Si2–N1", "group": "NH₂", "length_ang": 1.709, "bond_order": 0.83, "charge": -1.04, "hydrogen_bonds_accepted": 0, "angle_from_the_leaving_atom": 90}, {"atoms": "Si2–N3", "group": "NH₃", "length_ang": 1.945, "bond_order": 0.46, "charge": -0.76, "hydrogen_bonds_accepted": 0, "angle_from_the_leaving_atom": 173}, {"atoms": "Si2–O4", "group": "OH", "length_ang": 1.621, "bond_order": 0.82, "charge": -0.98, "hydrogen_bonds_accepted": 1, "angle_from_the_leaving_atom": 93}, {"atoms": "Si2–F7", "group": "F", "length_ang": 1.654, "bond_order": 0.56, "charge": -0.61, "hydrogen_bonds_accepted": 0, "angle_from_the_leaving_atom": 86}], "other_changing_bonds": [{"atoms": "O4–H18", "length_ang": 1.143, "bond_order": 0.49}, {"atoms": "O12–H18", "length_ang": 1.285, "bond_order": 0.37}]}, {"point": "intermediate 9", "what": "an adduct", "molecules": "Si₂H₁₀N₃OF + 6 H₂O", "free_energy_at_25_C_kJ_per_mol": {"ωB97M-V": -8.8, "PBE0-D3(BJ)": -5.0, "r²SCAN-D4": -15.7, "LC-ωPBE-D3(BJ)": -4.1, "ωB97M-V in C-PCM": 0.6}, "energy_without_thermal_terms_by_ωB97M-V_kJ_per_mol": -95.3, "centre": "Si2", "centre's_charge": 1.79, "centre's_neighbours": [{"atoms": "Si2–N5", "group": "NH₂(Si), which leaves", "length_ang": 2.016, "bond_order": 0.4, "charge": -0.94, "hydrogen_bonds_accepted": 0}, {"atoms": "Si2–N1", "group": "NH₂", "length_ang": 1.714, "bond_order": 0.83, "charge": -1.04, "hydrogen_bonds_accepted": 0, "angle_from_the_leaving_atom": 90}, {"atoms": "Si2–N3", "group": "NH₃", "length_ang": 1.965, "bond_order": 0.44, "charge": -0.76, "hydrogen_bonds_accepted": 0, "angle_from_the_leaving_atom": 172}, {"atoms": "Si2–O4", "group": "O", "length_ang": 1.599, "bond_order": 0.9, "charge": -1.07, "hydrogen_bonds_accepted": 2, "angle_from_the_leaving_atom": 92}, {"atoms": "Si2–F7", "group": "F", "length_ang": 1.668, "bond_order": 0.53, "charge": -0.6, "hydrogen_bonds_accepted": 1, "angle_from_the_leaving_atom": 86}]}, {"point": "held point 1", "what": "No lower saddle was found for this part, in which Si2–N5 breaks. In its place this is the structure relaxed with Si2–N5 held apart, from which DFT falls to the bonded side when it's let go.", "force_left_on_that_bond_eV_per_ang": 0.02, "free_energy_at_25_C_kJ_per_mol": {"ωB97M-V": -3.1, "PBE0-D3(BJ)": 1.5, "r²SCAN-D4": -9.5, "LC-ωPBE-D3(BJ)": 5.3, "ωB97M-V in C-PCM": 4.1}, "energy_without_thermal_terms_by_ωB97M-V_kJ_per_mol": -70.6, "centre": "Si2", "centre's_charge": 1.86, "centre's_neighbours": [{"atoms": "Si2–N5", "group": "NH₂(Si), which leaves", "length_ang": 3.419, "bond_order": 0, "charge": -1.04, "hydrogen_bonds_accepted": 0}, {"atoms": "Si2–N1", "group": "NH₂", "length_ang": 1.699, "bond_order": 0.84, "charge": -1.06, "hydrogen_bonds_accepted": 0, "angle_from_the_leaving_atom": 71}, {"atoms": "Si2–N3", "group": "NH₃", "length_ang": 1.843, "bond_order": 0.53, "charge": -0.8, "hydrogen_bonds_accepted": 0, "angle_from_the_leaving_atom": 165}, {"atoms": "Si2–O4", "group": "O", "length_ang": 1.567, "bond_order": 1.04, "charge": -1.07, "hydrogen_bonds_accepted": 2, "angle_from_the_leaving_atom": 86}, {"atoms": "Si2–F7", "group": "F", "length_ang": 1.621, "bond_order": 0.6, "charge": -0.59, "hydrogen_bonds_accepted": 0, "angle_from_the_leaving_atom": 70}]}, "the products' complex"]}, "other_minima": [{"point": "intermediate 10", "what": "an adduct", "molecules": "Si₂H₁₀N₃OF + 6 H₂O", "free_energy_at_25_C_kJ_per_mol": {"ωB97M-V": -37.2, "PBE0-D3(BJ)": -36.4, "r²SCAN-D4": -45.0, "LC-ωPBE-D3(BJ)": -37.3, "ωB97M-V in C-PCM": -25.2}, "energy_without_thermal_terms_by_ωB97M-V_kJ_per_mol": -116.3, "centre": "Si2", "centre's_charge": 1.81, "centre's_neighbours": [{"atoms": "Si2–N5", "group": "NH(Si), which leaves", "length_ang": 1.733, "bond_order": 0.76, "charge": -1.19, "hydrogen_bonds_accepted": 0}, {"atoms": "Si2–N1", "group": "NH₃", "length_ang": 1.98, "bond_order": 0.43, "charge": -0.76, "hydrogen_bonds_accepted": 0, "angle_from_the_leaving_atom": 92}, {"atoms": "Si2–N3", "group": "NH₃", "length_ang": 1.976, "bond_order": 0.44, "charge": -0.77, "hydrogen_bonds_accepted": 0, "angle_from_the_leaving_atom": 90}, {"atoms": "Si2–O4", "group": "O", "length_ang": 1.605, "bond_order": 0.88, "charge": -1.04, "hydrogen_bonds_accepted": 3, "angle_from_the_leaving_atom": 124}, {"atoms": "Si2–F7", "group": "F", "length_ang": 1.659, "bond_order": 0.56, "charge": -0.61, "hydrogen_bonds_accepted": 0, "angle_from_the_leaving_atom": 117}]}], "net_reaction": {"about": "That bond's reaction with the neutral reagent, between separate molecules in the continuum with no explicit water, each at 1 mol/L but for water, which is pure. Against eight measured equilibria, ωB97M-V's net reactions are 28 kJ/mol (109%) too favourable for the four in which HF replaces a borate's OH, and 6 (47%) off on average for the rest. Against the NBS tables (Wagman et al., J. Phys. Chem. Ref. Data 11, Suppl. 2, 1982), ωB97M-V in SMD hydrates a lone HF 14 kJ/mol (43%) too weakly, and a water 4 kJ/mol (16%) too strongly, which by itself makes the side with HF too high.", "smiles": "F + N[Si](N)(O)N[SiH3] >> N[SiH3] + N[Si](N)(O)F", "free_energy_at_25_C_kJ_per_mol": {"ωB97M-V": -82.7, "PBE0-D3(BJ)": -78.6, "r²SCAN-D4": -87.0, "LC-ωPBE-D3(BJ)": -78.6, "CCSD(T)": -80.7, "ωB97M-V in C-PCM": -83.0}, "energy_without_thermal_terms_by_ωB97M-V_kJ_per_mol": -74.8}, "other_saddles_or_held_points": {"about": "These are the structures' own B3LYP-D4 energies, with no thermal terms, above the reactants' complex. None is on the paths above.", "list": [{"between": ["intermediate 10", "an adduct"], "is_a_saddle": true, "energy_kJ_per_mol": 28.6, "changing_bonds_ang": ["O–H 1.15", "O–H 1.28"]}, {"between": ["intermediate 7", "an adduct"], "is_a_saddle": true, "energy_kJ_per_mol": 35.9, "changing_bonds_ang": ["N–H 1.23", "O–H 1.29"]}]}, "starts_in_the_search": 8954, "series": ["Si–NHSiH₃, with NH₂ or OH on the centre, in which what changes is the number of OH groups on the centre", "Si(NH₂)₂(OH)–NHSiH₃ with each etchant"], "structures_ang": {"the separate cluster": ["N -0.468 0.579 2.081", "Si -0.015 0.574 0.437", "N 1.290 1.677 0.331", "O -1.118 1.071 -0.710", "N 0.180 -1.072 -0.034", "Si -0.251 -1.839 -1.521", "H -0.494 1.441 2.620", "H -1.112 -0.114 2.453", "H 1.650 1.953 -0.581", "H 2.042 1.643 1.017", "H -1.260 2.024 -0.802", "H 0.674 -1.667 0.631", "H -1.722 -1.955 -1.709", "H 0.326 -3.207 -1.509", "H 0.279 -1.109 -2.703"], "the reactants' complex": ["N 0.060 -2.596 1.584", "Si -0.486 -1.316 0.631", "N 0.850 -1.121 -0.614", "O -0.552 0.148 1.341", "N -1.932 -1.698 -0.163", "Si -2.495 -3.220 -0.776", "F -1.202 2.135 -0.094", "O 3.189 0.187 0.393", "O -3.447 0.850 -0.715", "O 1.740 1.239 2.547", "O 2.525 2.307 -1.168", "O 0.978 3.408 0.869", "O 0.140 1.181 -2.131", "H 1.785 1.921 -1.686", "H -0.564 -3.059 2.242", "H 0.597 -0.378 -1.304", "H 1.760 -0.815 -0.203", "H 0.138 3.023 0.525", "H 3.071 0.962 -0.219", "H -1.356 -3.995 -1.330", "H -3.142 -4.056 0.270", "H -3.489 -2.952 -1.843", "H -2.554 -0.893 -0.337", "H -0.440 1.607 -1.444", "H 0.900 0.812 2.276", "H -2.664 1.404 -0.474", "H -4.115 1.058 -0.046", "H 2.388 0.864 1.911", "H 1.028 -1.982 -1.144", "H 4.112 -0.093 0.303", "H 2.053 2.810 -0.460", "H 1.030 -2.666 1.884", "H 1.274 2.756 1.543", "H -0.831 0.955 0.799", "H -0.350 1.215 -2.965"], "saddle 1": ["N -1.339 -1.996 1.752", "Si -0.216 -1.008 0.955", "N 1.232 -1.321 2.127", "O -0.085 0.608 1.131", "N 0.444 -1.677 -0.477", "Si 0.146 -3.238 -1.146", "F -1.123 2.598 -0.219", "O 3.294 -0.129 0.500", "O -3.437 1.672 0.567", "O -2.107 -0.561 -0.387", "O 2.078 1.334 -1.513", "O 1.259 3.693 -0.268", "O -0.684 1.013 -2.250", "H 1.196 1.084 -1.860", "H -2.315 -2.048 1.483", "H 2.076 -0.890 1.695", "H 1.116 -0.908 3.058", "H 0.331 3.344 -0.193", "H 2.840 0.375 -0.220", "H 1.023 -3.395 -2.334", "H 0.452 -4.323 -0.177", "H -1.266 -3.430 -1.574", "H 1.065 -1.074 -1.015", "H -0.891 1.719 -1.581", "H -1.716 -0.164 -1.194", "H -4.155 1.988 0.000", "H -2.625 2.156 0.261", "H -2.693 0.147 -0.028", "H 1.437 -2.317 2.260", "H 3.906 0.505 0.902", "H 1.901 2.192 -1.059", "H -1.164 -2.377 2.678", "H 1.568 3.785 0.646", "H -0.552 1.288 0.581", "H -0.998 1.355 -3.100"], "intermediate 1": ["N -0.817 -0.183 1.624", "Si 0.425 -0.790 0.563", "N 1.741 -0.660 2.004", "O 1.374 0.288 -0.268", "N 0.707 -2.483 0.339", "Si -0.301 -3.678 -0.400", "F -1.244 3.040 -1.138", "O 1.873 2.257 2.462", "O -2.708 0.949 -0.983", "O -0.878 -0.861 -0.815", "O -0.079 -0.691 -3.300", "O -0.637 2.647 1.418", "O 0.551 1.797 -2.435", "H 0.726 -1.186 -3.515", "H -1.785 -0.410 1.406", "H 2.674 -0.948 1.695", "H 1.829 0.328 2.308", "H -0.815 2.857 0.466", "H 1.853 2.630 3.355", "H -1.698 -3.648 0.107", "H -0.366 -3.569 -1.881", "H 0.286 -5.002 -0.067", "H 1.507 -2.879 0.831", "H -0.150 2.351 -1.966", "H -0.539 -0.899 -1.765", "H -2.187 1.809 -1.035", "H -1.621 -0.159 -0.829", "H -3.251 1.020 -0.184", "H 1.518 -1.224 2.830", "H 0.999 2.500 2.064", "H 0.212 0.246 -3.171", "H -0.680 -0.291 2.628", "H -0.776 1.667 1.478", "H 1.038 0.757 -1.064", "H 1.222 2.414 -2.761"], "saddle 2": ["N -0.114 0.416 2.279", "Si 0.941 -0.401 1.156", "N 2.449 -0.128 2.455", "O 1.857 0.532 0.118", "N 1.230 -2.115 1.194", "Si 0.178 -3.369 0.646", "F -1.236 2.998 -0.910", "O -2.931 -0.364 -2.656", "O -2.331 0.846 -0.319", "O -0.442 -0.621 0.010", "O -0.194 -0.693 -2.701", "O -0.125 3.202 1.529", "O 0.686 1.775 -2.087", "H 0.381 -1.218 -3.277", "H -1.113 0.230 2.199", "H 3.342 -0.446 2.067", "H 2.571 0.865 2.674", "H -0.526 3.178 0.628", "H -3.234 0.202 -3.382", "H -1.183 -3.304 1.243", "H 0.008 -3.405 -0.830", "H 0.794 -4.660 1.058", "H 2.046 -2.454 1.701", "H -0.052 2.319 -1.679", "H -0.219 -0.823 -0.930", "H -2.695 0.476 -1.170", "H -1.390 0.133 -0.097", "H -1.931 1.759 -0.562", "H 2.323 -0.618 3.347", "H -1.975 -0.529 -2.836", "H 0.194 0.218 -2.665", "H 0.134 0.441 3.266", "H -0.097 2.253 1.803", "H 1.421 0.918 -0.673", "H 1.234 2.388 -2.599"], "intermediate 2": ["N -0.967 0.091 1.670", "Si 0.301 -0.605 0.657", "N 1.559 -0.318 2.266", "O 1.342 0.496 -0.091", "N 0.745 -2.285 0.708", "Si -0.002 -3.539 -0.214", "F -1.596 2.981 -1.068", "O 1.749 2.919 1.116", "O -3.431 -1.337 -0.592", "O -0.798 -0.798 -0.669", "O 0.071 -0.653 -3.325", "O -0.945 2.737 1.178", "O 0.437 1.878 -2.353", "H 0.937 -1.058 -3.480", "H -1.912 -0.171 1.391", "H 2.530 -0.523 2.017", "H 1.548 0.651 2.598", "H 0.027 2.957 1.201", "H 1.742 2.045 0.652", "H -1.463 -3.675 0.027", "H 0.193 -3.407 -1.681", "H 0.638 -4.816 0.206", "H 1.434 -2.609 1.383", "H -0.338 2.338 -1.941", "H -0.438 -0.838 -1.581", "H -3.492 -2.269 -0.339", "H -2.454 -1.156 -0.627", "H -1.292 2.865 0.031", "H 1.329 -0.907 3.072", "H 2.114 3.548 0.476", "H 0.261 0.295 -3.137", "H -0.894 -0.021 2.681", "H -0.978 1.730 1.396", "H 1.025 0.878 -0.939", "H 1.018 2.576 -2.689"], "saddle 3": ["N -0.950 0.147 1.637", "Si 0.334 -0.597 0.632", "N 1.574 -0.304 2.245", "O 1.368 0.501 -0.113", "N 0.726 -2.281 0.730", "Si -0.028 -3.533 -0.194", "F -1.577 2.904 -1.136", "O 1.722 2.933 1.128", "O -3.420 -1.281 -0.600", "O -0.771 -0.792 -0.682", "O 0.072 -0.635 -3.335", "O -0.965 2.651 1.179", "O 0.433 1.868 -2.332", "H 0.937 -1.038 -3.502", "H -1.886 -0.160 1.364", "H 2.544 -0.530 2.004", "H 1.580 0.669 2.564", "H -0.004 2.910 1.213", "H 1.748 2.070 0.646", "H -1.493 -3.641 0.027", "H 0.196 -3.415 -1.658", "H 0.587 -4.814 0.250", "H 1.400 -2.610 1.419", "H -0.365 2.313 -1.911", "H -0.421 -0.830 -1.598", "H -3.500 -2.211 -0.339", "H -2.441 -1.122 -0.642", "H -1.259 2.773 0.155", "H 1.332 -0.879 3.058", "H 2.063 3.588 0.501", "H 0.264 0.312 -3.134", "H -0.877 0.024 2.648", "H -0.970 1.539 1.399", "H 1.048 0.894 -0.959", "H 0.999 2.579 -2.667"], "intermediate 3": ["N -1.982 0.007 0.683", "Si -0.245 0.969 0.511", "N 1.490 1.852 0.353", "O 0.450 -0.095 1.580", "N -1.010 2.432 1.039", "Si -0.487 4.067 1.280", "F -0.665 -2.449 1.185", "O -1.855 -3.217 -1.015", "O 1.785 -1.348 -1.816", "O -0.139 0.587 -1.106", "O 3.697 0.112 -0.533", "O 1.497 -3.353 0.061", "O -2.094 -0.835 -2.308", "H -1.808 -1.010 0.672", "H -2.666 0.219 -0.049", "H 1.516 2.609 -0.338", "H 2.221 1.180 0.055", "H 2.225 -3.284 0.696", "H -2.707 -3.614 -0.781", "H 0.579 4.167 2.313", "H -1.664 4.853 1.717", "H 0.070 4.666 0.038", "H -2.006 2.343 1.240", "H -2.034 -1.732 -1.887", "H -1.427 -2.979 -0.148", "H 1.662 -2.084 -1.169", "H 1.092 -0.689 -1.588", "H -0.889 0.108 -1.547", "H 1.833 2.240 1.238", "H 3.086 -0.488 -1.032", "H 4.022 -0.422 0.206", "H -2.437 0.201 1.580", "H 0.690 -3.032 0.551", "H 0.066 -1.009 1.561", "H -1.864 -0.974 -3.239"], "saddle 4": ["N 1.090 1.896 1.064", "Si -0.676 1.090 0.811", "N -2.190 -0.171 0.714", "O -0.046 0.436 -0.605", "N -1.517 2.502 0.267", "Si -1.708 3.016 -1.363", "F 0.465 -0.940 1.825", "O -0.302 -3.140 0.735", "O 1.701 -2.180 -2.884", "O -0.901 1.148 2.485", "O 2.990 -1.168 1.319", "O -0.831 -1.979 -1.637", "O 2.588 -0.106 -1.221", "H 1.759 1.227 1.456", "H 1.041 2.684 1.715", "H -2.557 -0.311 -0.232", "H -2.961 0.181 1.287", "H -1.722 -2.187 -1.954", "H 0.453 -3.745 0.694", "H -0.416 3.337 -2.029", "H -2.545 4.243 -1.364", "H -2.379 1.993 -2.211", "H -1.946 3.090 0.980", "H 2.855 -0.519 -0.367", "H 0.039 -2.315 1.192", "H 0.775 -2.196 -2.567", "H 2.110 -1.473 -2.333", "H -0.465 0.377 2.888", "H -1.950 -1.097 1.080", "H 2.018 -1.120 1.547", "H 3.217 -2.109 1.358", "H 1.496 2.245 0.191", "H -0.703 -2.504 -0.801", "H -0.440 -0.378 -0.994", "H 1.659 0.172 -1.045"], "intermediate 4": ["N 0.368 -1.456 0.614", "Si -0.975 -0.794 -0.653", "N -2.407 -0.356 -1.968", "O -2.197 -0.816 0.604", "N -0.609 0.944 -0.318", "Si -0.019 2.073 -1.483", "F -1.330 -2.460 -1.009", "O -2.399 0.504 2.913", "O 2.897 -0.675 -1.796", "O 0.219 -0.790 -1.942", "O 1.468 1.454 1.639", "O 0.244 -0.145 3.558", "O 3.659 0.025 0.723", "H 0.402 -2.479 0.612", "H 0.179 -1.164 1.581", "H -2.042 -0.010 -2.858", "H -2.983 -1.175 -2.181", "H 0.745 0.452 2.955", "H -2.344 0.054 2.025", "H 1.436 1.929 -1.737", "H -0.244 3.441 -0.940", "H -0.701 2.017 -2.808", "H -1.281 1.365 0.324", "H 3.808 -0.801 1.208", "H -2.492 1.447 2.715", "H 1.902 -0.672 -1.840", "H 3.177 0.026 -2.403", "H 0.773 1.246 0.966", "H -3.038 0.362 -1.603", "H 2.261 0.953 1.334", "H 0.123 -1.543 -2.540", "H 1.311 -1.129 0.392", "H -0.694 0.109 3.410", "H -2.621 -1.680 0.702", "H 3.405 -0.256 -0.194"], "saddle 5": ["N -2.079 -1.740 0.519", "Si -0.277 -1.008 0.245", "N 1.581 -0.463 -0.038", "O -0.395 -1.531 -1.398", "N -0.979 0.703 -0.205", "Si -1.780 1.711 1.015", "F 0.316 -2.535 0.745", "O 0.812 2.084 -1.336", "O 1.675 1.285 2.884", "O -0.205 -0.431 1.898", "O 2.438 2.919 0.702", "O -0.762 -4.090 -2.117", "O 0.698 0.250 -3.265", "H -2.415 -1.632 1.480", "H -2.079 -2.743 0.315", "H 2.057 -1.131 -0.650", "H 2.106 -0.440 0.840", "H -0.594 -3.149 -1.838", "H -0.127 1.405 -0.735", "H -0.784 2.367 1.881", "H -2.769 0.952 1.812", "H -2.513 2.764 0.263", "H -1.619 0.569 -0.995", "H 0.813 1.001 -2.609", "H 0.405 2.902 -1.656", "H 0.955 0.700 2.536", "H 1.240 1.851 3.539", "H -0.092 -1.144 2.542", "H 1.686 0.461 -0.472", "H 2.165 2.356 1.459", "H 1.847 2.639 -0.045", "H -2.788 -1.326 -0.093", "H -0.119 -4.612 -1.615", "H -0.016 -0.942 -2.088", "H 1.597 -0.004 -3.521"], "intermediate 5": ["N 0.971 -1.010 0.434", "Si -0.332 0.168 1.317", "N -1.266 -1.426 1.948", "O -1.392 1.219 2.172", "N 0.789 1.693 0.730", "Si 2.132 2.242 1.789", "F 0.698 0.023 2.699", "O -1.727 2.542 -1.418", "O 1.796 0.729 -1.822", "O -1.272 0.259 -0.092", "O -1.405 -1.589 -1.951", "O -0.727 -3.354 -0.235", "O 0.049 -0.268 -3.602", "H 1.360 -0.581 -0.421", "H 1.761 -1.231 1.045", "H -2.270 -1.228 1.995", "H -1.156 -2.256 1.346", "H -1.029 -2.727 -0.993", "H -1.582 1.704 -0.901", "H 1.585 2.633 3.101", "H 3.126 1.156 1.877", "H 2.745 3.423 1.137", "H 1.156 1.499 -0.221", "H 0.437 -0.895 -4.229", "H -2.491 2.963 -0.998", "H 2.689 0.754 -2.195", "H 1.202 0.376 -2.540", "H 0.124 2.462 0.590", "H -0.974 -1.696 2.892", "H -2.321 -1.666 -2.254", "H -1.301 -0.480 -0.781", "H 0.556 -1.911 0.147", "H -0.292 -4.110 -0.654", "H -1.091 1.414 3.069", "H -0.549 -0.832 -2.981"], "saddle 6": ["N 1.157 -1.250 0.253", "Si 0.027 0.157 1.105", "N -1.071 -1.321 1.780", "O -0.808 1.345 2.038", "N 1.371 1.476 0.451", "Si 2.867 1.739 1.407", "F 1.057 -0.092 2.465", "O -3.523 -0.101 -0.161", "O 1.793 0.456 -2.313", "O -0.899 0.319 -0.281", "O -0.538 -0.862 -2.364", "O -1.177 -2.953 -0.798", "O -1.281 2.766 -1.236", "H 1.645 -0.907 -0.582", "H 1.867 -1.621 0.889", "H -1.273 -2.021 1.053", "H -0.648 -1.812 2.573", "H -1.000 -2.279 -1.511", "H -2.533 0.050 -0.189", "H 3.679 2.747 0.683", "H 2.509 2.261 2.738", "H 3.611 0.466 1.466", "H 1.609 1.237 -0.529", "H -1.154 1.844 -0.860", "H -3.623 -1.059 -0.254", "H 0.954 -0.055 -2.490", "H 2.497 -0.015 -2.783", "H 0.851 2.358 0.375", "H -1.973 -0.962 2.103", "H -1.203 -0.545 -2.992", "H -0.718 -0.272 -1.344", "H 0.589 -2.045 -0.068", "H -0.952 -3.811 -1.185", "H -1.530 1.745 1.535", "H -2.178 3.018 -0.974"], "intermediate 6": ["N 1.756 1.032 -0.939", "Si 0.450 0.573 0.469", "N -0.609 0.012 2.020", "O 0.001 2.239 0.687", "N 1.188 -1.334 0.382", "Si 2.693 -1.741 1.270", "F 1.767 0.801 1.589", "O -1.227 -2.859 1.396", "O -0.621 3.613 -1.608", "O -0.731 0.192 -0.610", "O -3.120 1.157 -0.118", "O -0.803 1.168 -3.000", "O -1.816 -2.074 -1.110", "H 2.700 1.205 -0.584", "H 1.835 0.331 -1.682", "H -0.145 0.200 2.913", "H -1.484 0.543 2.021", "H -0.773 0.757 -2.065", "H -1.517 -2.724 0.455", "H 3.014 -3.158 0.965", "H 3.792 -0.885 0.786", "H 2.441 -1.605 2.717", "H 0.430 -1.959 0.705", "H -1.344 -1.179 -0.927", "H -1.001 -3.797 1.476", "H -0.412 3.181 -0.744", "H -0.725 2.847 -2.214", "H 1.278 -1.576 -0.611", "H -0.874 -0.982 2.014", "H -2.185 0.816 -0.297", "H -3.035 2.121 -0.140", "H 1.454 1.896 -1.401", "H -1.697 0.992 -3.327", "H 0.588 2.722 1.284", "H -1.270 -2.524 -1.771"], "saddle 7": ["N -1.691 0.378 1.367", "Si -0.896 0.925 -0.344", "N -0.303 1.107 -2.186", "O -1.286 2.562 -0.147", "N -0.685 -1.608 -0.763", "Si -2.147 -2.443 -1.223", "F -2.392 0.516 -1.001", "O 0.552 0.388 4.086", "O 1.489 -1.214 -2.924", "O 0.613 0.725 0.222", "O 2.799 0.249 -1.060", "O 1.328 2.404 2.183", "O 1.076 -1.188 1.915", "H -2.681 0.630 1.432", "H -1.631 -0.627 1.550", "H 0.397 1.852 -2.248", "H -1.064 1.357 -2.823", "H 1.101 1.855 2.961", "H 1.161 0.196 4.815", "H -1.969 -3.919 -1.331", "H -3.185 -2.195 -0.195", "H -2.580 -1.941 -2.546", "H 0.050 -1.645 -1.474", "H 2.004 -1.448 1.819", "H 0.785 -0.262 3.375", "H 1.873 -1.149 -3.811", "H 2.093 -0.694 -2.331", "H -0.258 -1.918 0.113", "H 0.153 0.263 -2.564", "H 1.933 0.484 -0.571", "H 3.150 1.092 -1.383", "H -1.208 0.837 2.144", "H 1.078 1.812 1.418", "H -0.591 3.069 0.296", "H 0.930 -0.449 1.230"], "the products' complex": ["N 1.199 -0.847 0.146", "Si 0.316 -1.549 -1.421", "N 1.519 -0.833 -2.458", "O 0.491 -3.066 -0.724", "N -0.325 -1.310 2.682", "Si -1.925 -1.954 2.512", "F -0.524 -2.189 -2.781", "O 0.424 1.592 -3.384", "O 0.085 3.191 -1.160", "O -1.025 -0.626 -0.977", "O 0.102 1.782 2.654", "O 1.987 2.048 0.542", "O -1.544 1.596 0.472", "H 2.102 -1.305 0.295", "H 0.638 -1.030 1.005", "H 2.426 -0.580 -2.071", "H 1.648 -1.267 -3.371", "H 1.453 2.016 1.364", "H 0.345 -1.873 3.208", "H -2.623 -2.240 3.798", "H -1.846 -3.230 1.759", "H -2.739 -0.969 1.762", "H -0.245 -0.333 2.979", "H -2.507 1.637 0.570", "H 1.061 1.960 -4.014", "H 0.190 2.646 -1.977", "H -0.607 2.729 -0.640", "H -1.772 -0.717 -1.586", "H 0.841 0.746 -3.057", "H -0.579 1.745 1.938", "H -0.110 2.576 3.167", "H 1.391 0.168 0.128", "H 1.398 2.514 -0.096", "H 0.113 -3.782 -1.254", "H -1.360 0.749 -0.010"], "saddle 8": ["N -0.186 -0.190 -1.495", "Si 0.517 -0.534 0.034", "N -0.608 0.029 1.376", "O 0.434 -2.171 0.192", "N 2.160 -0.247 0.420", "Si 3.207 -1.301 1.336", "F 0.645 1.920 -0.046", "O 3.404 -0.357 -2.306", "O -1.526 3.091 -0.804", "O -3.046 1.172 0.456", "O -2.900 -0.910 -1.403", "O 0.815 2.389 2.484", "O -2.053 -3.213 -0.143", "H 0.095 -0.835 -2.235", "H -1.957 -0.612 -1.534", "H -1.512 0.440 1.031", "H -0.858 -0.754 1.991", "H -0.444 -2.613 0.059", "H 2.392 0.746 0.468", "H 2.595 -1.745 2.614", "H 4.438 -0.531 1.634", "H 3.561 -2.506 0.551", "H -0.174 0.760 1.969", "H 0.800 2.370 1.488", "H 2.999 0.377 -2.793", "H -1.549 3.974 -0.407", "H -0.657 2.688 -0.511", "H -2.603 1.919 -0.016", "H -3.198 0.495 -0.239", "H -3.301 -0.924 -2.286", "H 2.983 -0.319 -1.422", "H 0.194 3.088 2.736", "H -0.097 0.770 -1.826", "H -2.092 -3.986 -0.726", "H -2.479 -2.482 -0.651"], "intermediate 7": ["N 0.110 0.524 2.670", "Si 0.112 0.660 0.930", "N -1.887 0.643 0.972", "O -0.042 -0.745 0.026", "N 0.081 2.203 0.103", "Si 1.470 3.244 -0.033", "F 1.823 0.615 0.862", "O -1.476 -0.844 -2.333", "O 0.496 -2.423 -3.400", "O -1.455 -2.866 1.194", "O -0.604 1.773 -2.730", "O -0.248 -2.108 3.615", "O 2.055 -1.964 -1.188", "H -0.670 0.924 3.191", "H 0.980 0.795 3.127", "H -2.285 0.672 0.028", "H -2.302 1.423 1.491", "H -1.068 -0.876 -1.437", "H -0.799 2.720 0.133", "H 0.974 4.553 -0.532", "H 2.456 2.720 -1.008", "H 2.170 3.485 1.256", "H 0.627 -2.515 3.711", "H -0.257 -1.844 -3.111", "H -1.259 0.072 -2.619", "H 0.840 -2.009 -4.207", "H 1.568 -2.194 -2.018", "H -1.001 -2.165 0.679", "H -0.067 -1.190 3.268", "H -0.314 1.874 -1.793", "H 0.220 1.754 -3.242", "H -2.241 -0.219 1.402", "H -1.086 -2.730 2.095", "H 2.285 -2.814 -0.783", "H 0.794 -1.149 -0.320"], "saddle 9": ["N -1.823 -2.016 -1.317", "Si -0.856 -1.031 -0.315", "N -2.454 -0.564 0.738", "O -0.639 0.596 -0.560", "N 0.766 -1.536 -1.167", "Si 1.044 -1.190 -2.887", "F -0.261 -1.633 1.110", "O -2.207 2.780 -0.078", "O -1.714 1.758 2.530", "O 1.060 1.919 2.385", "O 2.055 -0.667 2.600", "O 2.744 -0.533 0.056", "O 1.747 1.806 -0.371", "H -2.830 -2.113 -1.223", "H -1.456 -2.609 -2.055", "H -2.210 0.114 1.479", "H -3.186 -0.120 0.175", "H 0.260 1.012 -0.610", "H 0.892 -2.545 -1.011", "H 2.455 -1.514 -3.203", "H 0.787 0.244 -3.128", "H 0.152 -2.017 -3.734", "H -2.883 -1.375 1.193", "H -1.696 1.976 -0.341", "H -3.102 2.632 -0.419", "H -0.728 1.802 2.503", "H -1.989 2.237 1.719", "H 1.419 1.014 2.553", "H 1.284 2.076 1.444", "H 2.410 -0.653 1.659", "H 1.228 -1.167 2.508", "H 3.569 -0.889 -0.303", "H 2.296 0.961 -0.268", "H 2.143 2.317 -1.091", "H 1.723 -1.072 -0.572"], "intermediate 8": ["N -2.011 -2.162 -1.438", "Si -1.162 -1.181 -0.332", "N -2.803 -0.385 0.319", "O -0.568 0.306 -0.658", "N 0.540 -2.084 -0.802", "Si 1.193 -1.930 -2.477", "F -0.910 -1.728 1.205", "O -1.275 2.871 0.092", "O -1.829 1.435 2.449", "O 0.942 1.025 2.768", "O 2.325 -0.782 1.096", "O 1.847 0.967 -0.711", "O 1.418 2.999 0.832", "H -3.018 -2.111 -1.566", "H -1.613 -2.939 -1.956", "H -2.581 0.229 1.124", "H -3.273 0.198 -0.380", "H 0.453 0.541 -0.753", "H 0.435 -3.080 -0.570", "H 2.669 -1.940 -2.401", "H 0.698 -0.683 -3.084", "H 0.696 -3.107 -3.220", "H -3.490 -1.073 0.645", "H -1.134 1.963 -0.268", "H -0.365 3.141 0.341", "H -0.897 1.169 2.621", "H -1.735 2.083 1.715", "H 1.405 0.293 2.304", "H 1.149 1.807 2.208", "H 2.296 -0.075 0.360", "H 3.259 -0.997 1.235", "H 2.297 1.045 -1.563", "H 1.676 2.273 0.164", "H 2.128 3.656 0.817", "H 1.240 -1.739 -0.114"], "saddle 10": ["N -2.010 -2.149 -1.445", "Si -1.149 -1.158 -0.352", "N -2.800 -0.372 0.313", "O -0.536 0.304 -0.688", "N 0.547 -2.107 -0.817", "Si 1.187 -1.993 -2.495", "F -0.900 -1.711 1.186", "O -1.292 2.811 0.076", "O -1.822 1.444 2.468", "O 0.951 1.029 2.795", "O 2.343 -0.772 1.104", "O 1.788 0.998 -0.711", "O 1.403 3.040 0.881", "H -3.017 -2.092 -1.572", "H -1.616 -2.926 -1.967", "H -2.578 0.232 1.124", "H -3.270 0.219 -0.380", "H 0.568 0.596 -0.757", "H 0.431 -3.096 -0.562", "H 2.661 -2.101 -2.440", "H 0.774 -0.712 -3.093", "H 0.606 -3.132 -3.238", "H -3.485 -1.063 0.631", "H -1.104 1.901 -0.272", "H -0.402 3.128 0.335", "H -0.891 1.177 2.644", "H -1.729 2.065 1.710", "H 1.416 0.303 2.323", "H 1.157 1.818 2.247", "H 2.303 -0.072 0.379", "H 3.281 -0.968 1.242", "H 2.172 1.082 -1.594", "H 1.651 2.330 0.206", "H 2.112 3.699 0.860", "H 1.251 -1.754 -0.141"], "intermediate 9": ["N -1.842 -2.250 -1.113", "Si -0.924 -1.018 -0.353", "N -2.468 -0.548 0.768", "O -0.671 0.477 -0.861", "N 0.733 -1.685 -1.287", "Si 0.956 -1.027 -2.943", "F -0.173 -1.467 1.068", "O -2.039 2.623 -0.322", "O -1.752 1.895 2.361", "O 1.035 1.902 2.517", "O 2.027 -0.743 2.694", "O 3.023 -0.369 0.138", "O 1.448 1.792 -0.215", "H -2.850 -2.328 -1.016", "H -1.495 -2.853 -1.852", "H -2.218 0.206 1.430", "H -3.254 -0.194 0.215", "H 0.614 1.284 -0.518", "H 0.776 -2.711 -1.275", "H 1.867 -1.946 -3.669", "H 1.574 0.306 -2.844", "H -0.349 -0.988 -3.630", "H -2.825 -1.331 1.324", "H -1.559 1.765 -0.570", "H -2.950 2.507 -0.629", "H -0.772 1.880 2.467", "H -1.893 2.278 1.465", "H 1.381 1.002 2.714", "H 1.206 1.999 1.552", "H 2.552 -0.639 1.867", "H 1.199 -1.135 2.365", "H 3.922 -0.307 -0.216", "H 2.588 0.501 -0.056", "H 1.590 2.501 -0.857", "H 1.542 -1.379 -0.718"], "held point 1": ["N -1.933 -2.141 -1.021", "Si -1.391 -0.763 -0.188", "N -2.757 -0.427 1.003", "O -1.016 0.594 -0.877", "N 1.246 -2.106 -1.900", "Si 1.223 -1.292 -3.416", "F -0.261 -1.264 0.862", "O -2.077 2.931 -0.160", "O -1.941 1.860 2.413", "O 0.816 1.737 2.531", "O 2.191 -0.679 2.949", "O 2.875 -0.556 0.279", "O 1.304 1.619 -0.209", "H -2.841 -2.102 -1.484", "H -1.248 -2.591 -1.627", "H -2.498 0.380 1.631", "H -3.633 -0.162 0.535", "H 0.420 1.253 -0.525", "H 1.260 -3.125 -1.877", "H 2.332 -1.646 -4.351", "H 1.305 0.164 -3.152", "H -0.044 -1.603 -4.130", "H -2.977 -1.233 1.601", "H -1.721 2.056 -0.487", "H -2.976 2.989 -0.515", "H -0.961 1.776 2.524", "H -2.040 2.386 1.586", "H 1.255 0.896 2.789", "H 1.018 1.816 1.571", "H 2.532 -0.689 2.021", "H 2.977 -0.574 3.505", "H 3.801 -0.385 0.055", "H 2.388 0.271 0.035", "H 1.539 2.336 -0.815", "H 1.836 -1.724 -1.157"], "intermediate 10": ["N -1.335 1.744 0.980", "Si 0.184 1.402 -0.243", "N 1.721 1.372 -1.484", "O 0.893 0.398 0.790", "N -0.875 0.906 -1.521", "Si -2.590 0.888 -1.755", "F 0.493 3.025 -0.092", "O 0.143 -0.422 3.160", "O -1.761 -2.667 0.070", "O -2.392 -0.818 2.071", "O 0.911 -2.085 -0.018", "O 3.523 0.245 1.129", "O 2.004 -1.416 -2.445", "H -2.021 2.439 0.668", "H -0.950 2.115 1.853", "H 1.621 2.014 -2.277", "H 1.897 0.428 -1.871", "H 3.830 -0.327 0.410", "H 0.175 0.324 3.776", "H -3.295 -0.029 -0.824", "H -2.847 0.454 -3.148", "H -3.187 2.236 -1.549", "H -0.392 0.576 -2.357", "H 1.668 -1.768 -1.584", "H -1.543 -0.748 2.565", "H -1.882 -3.587 0.347", "H -0.780 -2.536 0.033", "H -2.215 -1.493 1.377", "H 2.575 1.647 -0.991", "H 0.918 -1.134 0.332", "H 1.460 -2.596 0.594", "H -1.843 0.883 1.251", "H 2.533 0.310 0.990", "H 0.443 -0.049 2.272", "H 2.918 -1.731 -2.506"]}, "run_times": ["search by a learned potential (OrbMol-v2) plus a model of solvation (35 atoms): 803 s on 32 vCPUs (Intel Xeon).", "convergence of saddles, with the descents to their ends, by B3LYP-D4 in C-PCM water, in PySCF, 13 runs (35 atoms): 306 to 1,285 s each on 16 vCPUs (AMD EPYC).", "relaxation of the lowest candidates by B3LYP-D4 in C-PCM water, in PySCF, 14 runs (35 atoms): 77 to 920 s each on 16 vCPUs (AMD EPYC, Intel Xeon).", "vibrations by B3LYP-D4 in C-PCM water, in PySCF, 23 runs (35 atoms): 842 to 1,745 s each on 32 vCPUs (AMD EPYC, Intel Xeon).", "search by a learned potential (OrbMol-v2) plus a model of solvation, 2 runs (15 to 20 atoms): 139 to 680 s each on 16 vCPUs (AMD EPYC, Intel Xeon).", "relaxation of the lowest candidates by B3LYP-D4 in C-PCM water, in PySCF, 5 runs (2 to 20 atoms): 12 to 271 s each on 4 vCPUs (AMD EPYC, Intel Xeon).", "vibrations by B3LYP-D4 in C-PCM water, in PySCF, 2 runs (15 to 20 atoms): 123 to 299 s each on 16 vCPUs (AMD EPYC, Intel Xeon).", "search by a learned potential (OrbMol-v2) plus a model of solvation, 3 runs (2 to 10 atoms): 11 to 41 s each on 4 vCPUs (AMD EPYC).", "vibrations by B3LYP-D4 in C-PCM water, in PySCF, 3 runs (2 to 10 atoms): 7 to 106 s each on 4 vCPUs (AMD EPYC).", "def2-TZVPD single points in PySCF, in four functionals in SMD water, and in ωB97M-V also in C-PCM and a vacuum, 23 runs (35 atoms): 920 to 1,476 s each on 8 vCPUs (AMD EPYC, Intel Xeon).", "def2-TZVPD single points in PySCF, in four functionals in SMD water, and in ωB97M-V also in C-PCM and a vacuum, 5 runs (2 to 20 atoms): 11 to 288 s each on 4 vCPUs (AMD EPYC)."]}